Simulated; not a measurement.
{"film": "amorphous InGaZnO₄ of low density (4.75 g/cm³)", "defect": "one added H", "method": "Plane-wave PAW DFT in VASP 6.6.1, with the potentials In_d, Ga_d_GW, Zn, O and H, at 450 eV, in a periodic amorphous cell of about 72 metal atoms, made self-consistent at the one k-point (¼, ¼, ¼). Each run begins with a rough one in PBEsol, which in a charged cell gives a BRMIX warning, as it starts from neutral atoms. Every run is a single point at a structure that r²SCAN relaxed in our DFT code, in a cell that a learned potential had quenched. A defect's structure is a minimum from a search about one site. It needn't be the lowest there, nor its charge the stable one. The cell has one defect for about 100 O, and a uniform background cancels any charge. Its O are matched to the perfect film's by the least movement, which also names any vacant site, and a distance from the defect is from the nearest of that site and its H. r²SCAN and LAK are meta-GGAs, and HSE06 is a screened hybrid. A shift is a core electron's binding energy, as XPS sees it, less its element's mean in the perfect cell. An initial-state shift has no hole, and is that of the depth of r²SCAN's 1s level, for the metals too. A shift with the hole comes from the cost in total energy of taking an electron from one atom's O 1s, In 3d, Ga 2p or Zn 2p shell and out of the cell, while the valence electrons relax, without spin, and the atoms and the other core electrons are held. That cost less the 1s level's depth is set against its mean over eight O, or two atoms of that metal, drawn at random from the perfect cell, and the difference is added to the initial-state shift. A defect's cell is aligned with the perfect one on the levels of the half of the atoms that lie furthest from the defect. The atoms described are any hydroxyl's O, the nearest metal to any H on metal and, where electrons are trapped, the nearby metal or pair of metals whose spheres gain most s electrons in r²SCAN. Beside an H, those must also match the metals that hold the electrons in our DFT code. If that leaves no O or no metal, the most changed one is added, which is that within 4 Å whose 1s level the defect moves most, up or down. In, Ga and Zn count as bonded to O within 2.65, 2.35 and 2.5 Å, and to H within 2.45, 2.2 and 2.25, and H to O within 1.3.", "film's_making": "The film is modelled by 8 cubic, periodic and stoichiometric cells of 168 atoms, with no surface and no hydrogen of their own. A learned potential cooled each from a melt, at 10 K/ps from 1,900 to 700 K, in a swollen box that it then released, which left it less dense, with wider voids. r²SCAN relaxed the cells to zero pressure, though a cube keeps a shear stress of about 1 GPa, and aged them: it put a vacancy (neutral, and +2) or a proton at each O, or a hydride beside each metal atom, relaxed, undid that and relaxed again, and kept any form that was over 0.04 eV lower with no O–O or metal–metal bond. A wider search can still find lower ones. A sputtered or ALD film isn't made so, and its structure may differ.", "known_errors": "An initial-state shift can have the wrong sign beside a defect: in our first 450 or so defects, r²SCAN's hole added 0.4 to 1.0 eV at a hydroxyl, and took 0.3 to 1.0 eV from a metal with trapped electrons, 0.2 ± 0.1 from a hydride's metal and 0.1 ± 0.2 from an O beside a vacancy. Beside a charged defect that was alone, with no free carriers, the shifts would be roughly 0.2 eV higher for each positive charge and lower for each negative one, which can be 100% of them, and that isn't added. The few drawn atoms leave the zero of the shifts with a hole unsure by about 0.04 eV, or 8% of a shift of 0.5 eV. In five defects' cells, a cutoff of 600 eV or four k-points moved r²SCAN's shifts by at most 0.01 eV, or 2% of their mean size. Between gases, such shifts were within about 5% of those of PySCF with all electrons, though each metal had only two or three gases. No larger cell was tried, and no second code has repeated a film.", "lab_check": "Against hydroxyls' measured O 1s shifts in eight crystalline hydroxides and oxyhydroxides, r²SCAN's were 14% (0.16 eV) off on average, mostly too small, which passes our bar of 25%. LAK's and HSE06's were 12% off. In amorphous InGaZnO₄, ZnGa₂O₄ and ZnAl₂O₄, seven separations of O 1s from a metal's line, less the same in that metal's own oxide, were 92% (0.23 eV) off in r²SCAN, which misses that bar, though the sources themselves scatter by 0.1 to 0.3 eV. The shifts of metal–metal bonds in GaSe and InSe had the right sign and were 33% too small, but are too few for a test. No shift at a vacancy or a hydride was checked.", "series": "XPS shifts: added H atoms in amorphous InGaZnO₄ of low density (4.75 g/cm³)", "cell": {"name": "cell 1, site 149", "atoms_with_no_defect": "In24 Ga24 Zn24 O96", "side_Å": 13.92, "film's_density_g/cm³": 4.75}, "charge": "+1", "hydrogen_is": "a hydroxyl", "atoms_within_4_Å_of_the_defect_or_described_below,_by_their_numbers_in_this_cell,_xyz_in_Å": "H 168: 0.00 0.00 0.00; O 153: -0.33 -0.91 -0.12; O 81: 0.07 1.81 -0.81; In 17: -2.41 -0.82 0.30; In 1: 0.16 0.60 -2.53; In 10: 1.09 -2.64 0.76; Ga 39: -0.89 2.90 0.31; O 149: -1.56 2.10 1.80; O 125: 0.11 -2.15 2.47; Zn 67: -0.98 -2.48 -2.01; O 89: 2.68 -1.93 -0.54; O 156: 0.67 -1.66 -2.86; O 111: 2.24 0.47 -2.60; O 145: -1.75 0.14 -3.01; O 113: -3.46 0.73 -0.45; Ga 45: 2.44 -1.33 -2.24; O 106: -0.03 -3.73 -0.68; O 133: -3.15 -0.08 2.25; Zn 51: 1.05 3.45 -1.43; O 138: -2.88 -2.16 -1.52", "atoms": [{"line": "O 1s of atom 153", "is": "a hydroxyl's O", "neighbours_(and_how_many_O_each_metal_has)": "In at 2.12 Å (5 O), In at 2.40 Å (5 O); H at 0.979 Å", "from_the_defect_Å": 0.98, "in_the_perfect_film": "In at 2.07 Å (5 O), Zn at 2.13 Å (5 O), In at 2.22 Å (5 O), In at 2.27 Å (5 O)", "moved_from_there_Å": 0.38, "initial-state_shift_in_r²SCAN_eV": 0.91, "of_which_the_change_from_the_perfect_film_eV": 0.92, "shift_with_the_hole_eV": {"r²SCAN": 1.38, "LAK": 1.52, "HSE06": 1.39}}, {"line": "In 3d of atom 1", "is": "the most changed metal within 4 Å", "neighbours": "O at 2.03, 2.08, 2.10, 2.27 and 2.34 Å; nearest metal Zn at 2.93 Å", "from_the_defect_Å": 2.61, "in_the_perfect_film": "O at 2.04, 2.05, 2.12, 2.22 and 2.36 Å; nearest metal Ga at 2.94 Å", "moved_from_there_Å": 0.56, "initial-state_shift_in_r²SCAN_eV": 0.11, "of_which_the_change_from_the_perfect_film_eV": 0.43, "shift_with_the_hole_eV": {"r²SCAN": 0.05, "LAK": 0.08, "HSE06": 0.05}}], "other_atoms_within_4_Å": {"columns": "the atom (and its neighbours), its distance from the defect in Å, its initial-state shift in r²SCAN, and the change in that from the perfect film, in eV", "rows": ["O 81 (InGaZn) 1.98 -0.15 0.40", "In 17 (5 O) 2.56 0.16 0.14", "In 10 (5 O) 2.96 0.02 0.11", "Ga 39 (4 O) 3.05 0.02 0.18", "O 149 (In2Ga) 3.18 0.18 0.06", "O 125 (InZn2) 3.28 -0.15 -0.08", "Zn 67 (4 O, was 5 O) 3.34 -0.08 0.35", "O 89 (In2Ga) 3.35 0.30 0.12", "O 156 (In2GaZn) 3.38 0.16 0.41", "O 111 (In2Ga) 3.46 -0.03 0.23", "O 145 (InZn2) 3.48 -0.53 0.22", "O 113 (In2Zn) 3.56 -0.26 0.11", "Ga 45 (4 O) 3.56 -0.10 0.18", "O 106 (InGaZn2) 3.79 0.30 0.24", "O 133 (In4) 3.87 0.22 0.03", "Zn 51 (4 O) 3.88 -0.05 0.31", "O 138 (In2GaZn) 3.91 0.25 0.35"]}, "initial-state_shifts_in_r²SCAN_of_the_cell's_95_O_other_than_a_hydroxyl's": {"mean_change_from_the_perfect_film_of_the_11_within_4_Å_eV": 0.19, "greatest_eV": {"here": 1.2, "at_the_same_sites_in_the_perfect_film": 1.22}, "number_over_+0.8_eV": {"here": 3, "at_the_same_sites_in_the_perfect_film": 2}}, "rough_addition_to_the_shifts_beside_the_defect_if_it_were_alone,_with_no_background_or_free_carriers,_as_a_point_charge_in_the_film's_calculated_static_permittivity_eV": 0.3, "mean_seconds_for_one_hole_on_16_vCPUs,_with_the_last_two_starting_from_r²SCAN's_orbitals": {"the start in PBEsol": 287, "r²SCAN": 520, "LAK": 524, "HSE06": 2725}, "run_times": ["r²SCAN ground state, with core levels and field gradients, in VASP, 2 runs (168 to 169 atoms): 685 to 1,091 s each on 16 vCPUs (AMD EPYC).", "single points with a core hole in r²SCAN, then LAK, then HSE06, in VASP, 2 runs (169 atoms): 3,950 to 4,164 s each on 16 vCPUs (AMD EPYC, Intel Xeon).", "LAK ground state, with core levels and field gradients, in VASP (169 atoms): 677 s on 16 vCPUs (Intel Xeon).", "HSE06 ground state, with core levels and field gradients, in VASP (169 atoms): 2,592 s on 16 vCPUs (AMD EPYC)."]}